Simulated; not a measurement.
{"formula": "SrMoO4", "space_group": "I4_1/a", "property": "the gap in a hybrid whose share of exact exchange follows the crystal's screening", "method": {"name": "a dielectric-dependent hybrid, starting from the crystal as relaxed in r²SCAN", "program": "dft", "run_in": "DD-r²SCANH with spin–orbit coupling", "in_general": "DD-r²SCANH is r²SCAN with a share 1/ε∞ of exact exchange at every range. Elements beyond Ni bring spin–orbit coupling, except beside some lanthanides. Zero-point motion, narrowing wide gaps by up to 1 eV, is omitted. Allowing for both, over 39 solids (Riemelmoser et al., 2026, Nat. Commun. 17, 8323) its mean error was 0.1 eV for gaps under 4.5 eV and 0.4 above. HSE06 rivals it only below 2 eV. The DFT code gives the permittivity and the levels, and our own scripts find the band edges among them.", "caveats": ["This hybrid has no fitted number, but its authors chose r²SCAN as its base by agreement with measured band gaps, and this crystal may have been among those compared."]}, "notes": ["The DFT code calculated the crystal as relaxed in r²SCAN, with no atom moved, in the dielectric-dependent hybrid DD-r²SCANH, which here is r²SCAN with 28.9% exact exchange at every range."], "values": {"band_gap_by_DD-r²SCANH_in_eV": 6.65, "excess_of_the_least_direct_gap_over_the_band_gap_by_DD-r²SCANH_in_eV": 0, "electronic_permittivity_by_r²SCAN": 3.46}, "structure": {"origin_choice": 2, "cell": {"a": 5.411, "c": 11.987}, "sites": [["Sr", "4a", 0, 0.25, 0.125], ["Mo", "4b", 0, 0.25, 0.625], ["O", "16f", 0.138, 0.0137, 0.7065]], "relaxed_in": "r²SCAN", "starting_structure": "a measured one from the Crystallography Open Database"}, "notes_on_the_results": {"notes": ["That share is the inverse of the electronic permittivity, which by perturbation theory in r²SCAN is 3.46, the mean of the principal values 3.46, 3.46 and 3.46.", "Band gap in DD-r²SCANH, with spin–orbit coupling: 6.65 eV, direct, at Γ. Without the coupling the band gap is the same."]}, "run_times": {"this_calculation": ["r²SCAN DFPT permittivity and Born charges with their ground state (12 atoms, 75 k-points): 31 s on 16 vCPUs (AMD EPYC).", "r²SCAN-based global hybrid single point with band energies (12 atoms, 32 k-points, bands at 3 k-points): 23 s on 16 vCPUs (Intel Xeon).", "r²SCAN+SOC single point with band energies (12 atoms, 32 k-points, with a search for the band edges over many further k-points): 52 s on 16 vCPUs (AMD EPYC).", "r²SCAN-based global hybrid+SOC single point (12 atoms, 32 k-points): 2.4 min on 16 vCPUs (Intel Xeon).", "Together these used 66 vCPU-minutes."]}}